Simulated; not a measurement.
{"fragment": "SiHCl", "formula": "SiHCl", "face": "Cu(111)", "about": "Part of a network of reactions for the thermal atomic layer deposition of Cu on itself. The slab was cut from the crystal at rev-vdW-DF2's lattice (a = 3.608 Å), and is 6.2 Å thick, with its lowest 50% of atoms held. In rev-vdW-DF2's tests of this slab with Cl, CO and an adatom, a finer k-mesh than the energies' moved an energy of adsorption by up to 0.02 eV (1.4%), a wider cell (where the site was the same) by 0.03 eV (2.2%), and more held layers by 0.04 eV (3.0%), where the percentages are of those energies' mean size.", "method": "Plane-wave PAW DFT. rev-vdW-DF2 made the structures and vibrations, from starts that learned potentials proposed, and r²SCAN+rVV10, optB88-vdW and RPBE are single points on those structures. optB88-vdW is close kin to rev-vdW-DF2, so their agreement shows little, and RPBE has no dispersion, so it binds large fragments too weakly. A star marks what is adsorbed. Each fragment is alone in its cell on a clean face, where a film that grows is crowded and rough. Energies are electronic, with no zero-point energy unless they say so. The slab is Cu64, with its lowest 32 atoms held, in a cell of 0.90 nm² by 22.5 Å, with a dipole correction. Its k-mesh is 2×2 shifted for structures and 4×4 shifted for energies, which are extrapolated from a Gaussian smearing of 0.2 eV. Each energy had a search for lower electronic states. rev-vdW-DF2's also tested for a magnet, and the other methods have spin only where it found one. Free molecules and solids were relaxed in rev-vdW-DF2 too, in cells and meshes of their own, and each method has one cutoff for them and the slab. Atoms count as bonded within 1.22 times the sum of their covalent radii plus 0.1 Å, and hollows of different stacking aren't told apart. Wavenumbers are with the slab held still, so by the reduced mass the stretch of a bond to one of its atoms is too low, by up to about half where that atom is much the lighter.", "search": "The learned potential PET-MAD relaxed 40 starts, which were made by docking it at random sites. It then tried 16 changes to the lowest. Another learned potential relaxed 96 more starts. DFT relaxed 5 of the proposed structures.", "known_errors": ["Against 9 binding energies of H, O and small molecules on Ru, Rh and Ir, derived from measurements, the mean absolute error was 0.33 eV (29% of the mean size) in rev-vdW-DF2, 0.49 (43%) in r²SCAN+rVV10, 0.33 (29%) in optB88-vdW and 0.29 (25%) in RPBE. In rev-vdW-DF2, all of them were too strong. RPBE's error is mostly that of NH₃ and two alkanes, which it binds too weakly or not at all. In rev-vdW-DF2, 7 differences between them of over 0.2 eV (0.61 on average) were 25% off, and 100% had the right sign. So rev-vdW-DF2 missed our pass mark (0.2 eV and 25%, with differences under 50% off and 85% right in sign). Trends between faces are barely tested. No measured case had a halogen, a precursor or a large ligand, or was on Mo or a compound.", "A random 75 early fragments were searched again, about three times as hard and from another seed. In rev-vdW-DF2 that found a state over 0.1 eV lower (3% of a mean formation energy) in 6 of them, by at most 0.8 eV. The larger ones among them had had about 50 to 65 starts on PET-MAD, where later ones have 112."], "first_starts_that_became_something_else_on_PET-MAD": {"SiH* + Cl*": 13}, "formation_energy_eV": {"reaction": "SiH4(g) + HCl(g) → SiHCl* + 2 H2(g)", "rev-vdW-DF2": -1.1, "r²SCAN+rVV10": -1.28, "optB88-vdW": -1.08, "RPBE": -0.52, "range": "0.76 eV, 76% of their mean size (0.20 eV without RPBE)", "signs": "agree"}, "in_rev-vdW-DF2": {"bonded": "Si to 3 Cu", "bonds_to_the_slab_Å": {"Si1–Cu(s)": [2.3, 2.31, 2.64]}, "own_bonds_Å": {"Si1–H2": 1.5, "Si1–Cl3": 2.1}, "bader_charge_e": 0.1, "bader_charges_e": {"Si1": 1.44, "H2": -0.62, "Cl3": -0.72}, "work_function_eV": {"clean": 5.02, "with_it": 5.17}, "d_band_centre_of_the_bonded_atoms_when_clean_eV": -2.44, "largest_move_of_a_slab_atom_Å": 0.06, "wavenumbers_cm-1": "29 33 74 150 257 373 474 738 2085", "poses_and_their_eV_above_it_on_the_structures_mesh": [["Si to 3 Cu", 0.0], ["Si to 3 Cu; H to 1 Cu", 0.01], ["Si to 3 Cu; H to 1 Cu", 0.04]], "structure_Å": "Si1 0.00 0.00 1.88; H2 -0.98 0.58 2.85; Cl3 1.40 -0.85 3.21; Cu(s) -0.37 -1.31 0.02; Cu(s) -1.61 0.93 0.02; Cu(s) 0.95 0.98 0.02"}, "run_times": ["a search for a fragment's poses with the learned potential PET-MAD (67 atoms): 133 s on 16 vCPUs (Intel Xeon).", "relaxations with a learned potential, and not DFT (67 atoms): 15 s on one shared H100.", "rev-vdW-DF2 relaxation of a slab, 6 runs (64 to 67 atoms): 33 to 336 s each on 16 vCPUs (AMD EPYC).", "rev-vdW-DF2 single point on a slab, with a search for lower electronic states, 3 runs (64 to 67 atoms): 61 to 1,288 s each on 16 vCPUs (AMD EPYC, Intel Xeon).", "r²SCAN+rVV10 single point on a slab, with a search for lower electronic states, 2 runs (64 to 67 atoms): 156 to 315 s each on 16 vCPUs (AMD EPYC, Intel Xeon).", "optB88-vdW single point on a slab, with a search for lower electronic states, 2 runs (64 to 67 atoms): 51 to 65 s each on 16 vCPUs (AMD EPYC).", "RPBE single point on a slab, with a search for lower electronic states, 2 runs (64 to 67 atoms): 42 to 67 s each on 16 vCPUs (AMD EPYC).", "rev-vdW-DF2 force constants of an adsorbate by finite differences in the DFT code (67 atoms): 304 s on 16 vCPUs (AMD EPYC)."]}